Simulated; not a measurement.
{"material": "amorphous Al₅₈Zr₃₅Hf₇ oxide", "nominal_atomic_percent": {"Al": 21.4, "Hf": 2.58, "O": 63.1, "Zr": 12.92}, "how_its_cells_were_made": "The learned potential PET-MAD-S 1.6 cooled 6 melts of about 101 atoms (starting temperature 3400 to 4200 K) at 74 to 93 K/ps, with its pressure corrected to DFT's, to 45% of their starting temperature, and then to 300 K in a few ps. VASP, in r²SCAN+rVV10 without spin, then relaxed each glass's atoms and volume at 0 K. Springs kept the hot anions from pairing. So fast a quench leaves more disorder than a real glass has, and the composition may really crystallise or unmix.", "cells": 6, "density": {"method": "The volume that VASP's r²SCAN+rVV10 gave after the learned potential's quench.", "known_error": "It was 4% from the measured density (root mean square) in 45 oxide glasses and dense films.", "g_per_cm3": 4.73}, "thermal_conductivity": {"method": "Calculated by the harmonic theory of Allen and Feldman, in r²SCAN+rVV10 without spin, by our plane-wave PAW DFT code. That relaxed each cell's atoms again at its volume, to 0.003 eV/Å, and found its force constants by perturbation theory, at 500 eV and Γ. They were interpolated to 4×4×4 wavevectors, with the long-ranged forces of the Born charges. A mode's diffusivity sums its couplings to the others by the heat flux, and we gave that sum's delta function a Gaussian's standard deviation of 1.3 to 1.4 meV, which is four spacings of the lower half of the modes. The modes have Bose–Einstein statistics, and the structure is frozen at every temperature. Anharmonicity, the long free paths of sound waves, any electrons' heat and a film's interfaces are left out.", "known_error": "It usually reads low, and it failed its check on films. For about 55 bulk oxide glasses at room temperature, it gave a median 0.8 of the measured value, and 0.65 to 1.1 for eight in ten. About a quarter of those were measured as diffusivities, which we multiplied by our own heat capacities. For 19 oxide and nitride films the median was 0.8 too, but that range was 0.5 to 1.6, and it predicted the changes between one laboratory's films no better than assuming none. In–Zn and In–Ga–Zn oxides read 0.45 to 0.75, and no oxide of Hf or Zr could be checked. Other temperatures are nearly unchecked, and the cold values can be much lower still, as Si₃N₄'s was at 100 K.", "numerical_tests": "In tests on three to fourteen oxide cells each, other k-points, a higher cutoff or HSE06 moved the value at 300 K by under 2%. Twice the atoms moved Al₂O₃'s by 2%, and SiO₂'s by −1 ± 8%. VASP's force constants, with our own sum, agreed within 3% in two cells.", "at_300_k_w_per_m_k": 1.12, "its_standard_error_over_the_cells": 0.008, "by_cell_at_300_k_w_per_m_k": {"1": 1.13, "2": 1.14, "3": 1.09, "4": 1.12, "5": 1.11, "6": 1.09}, "thermal_diffusivity_at_300_k_mm2_per_s": 0.44, "by_temperature_w_per_m_k": {"100 K": 0.453, "150 K": 0.692, "200 K": 0.878, "250 K": 1.02, "300 K": 1.12, "400 K": 1.24, "500 K": 1.32, "600 K": 1.36}}, "minimum_thermal_conductivity": {"method": "Cahill and Pohl's formula, for comparison, with the speeds of sound from Voigt's averages of VASP's r²SCAN+rVV10 elastic constants. For those a learned potential proposed how the ions follow a strain.", "known_error": "For about 75 oxides and nitrides, the value at 300 K was a median 1.0 times the measured one, and 0.7 to 1.6 for eight in ten. Such cells' Young's moduli average about a fifth under the measured ones, so the speeds are probably a tenth low.", "longitudinal_and_transverse_speeds_km_per_s": [6.51, 3.46], "at_300_k_w_per_m_k": 1.2, "at_high_temperature_w_per_m_k": 1.5}, "thermodynamics": {"method": "Our harmonic sums over the same r²SCAN+rVV10 modes of our DFT code, at constant volume.", "known_error": "They weren't checked against measurements. They leave out anharmonicity, expansion, the glass transition and the configurational entropy.", "heat_capacity_j_per_g_k": {"100 K": 0.175, "150 K": 0.294, "200 K": 0.396, "250 K": 0.476, "300 K": 0.537, "400 K": 0.618, "500 K": 0.665, "600 K": 0.694}, "vibrational_entropy_at_300_k_j_per_k_and_mole_of_atoms": 15.6, "zero_point_energy_mev_per_atom": 80.6}, "vibrations": {"method": "Our sums over the same harmonic r²SCAN+rVV10 modes and Allen–Feldman diffusivities of our DFT code, with the cells pooled. A participation ratio is 1 where all atoms share a mode's energy equally.", "known_error": "They weren't checked against measurements. In four cells of various glasses, VASP's wavenumbers agreed within about 5 cm⁻¹ (root mean square). So small a cell describes the lowest band poorly, and overstates a localised mode's participation ratio.", "columns": ["per cent of the modes", "their mean diffusivity in mm²/s", "per cent of the conductivity at 300 K", "their mean participation ratio at Γ", "per cent of the infrared intensity at Γ, by the Born charges of every cell"], "by_wavenumber_per_cm": {"0 to 50": [0.6, 1.728, 3.3, 0.16, 0.0], "50 to 100": [3.6, 0.698, 8.2, 0.18, 0.7], "100 to 150": [6.0, 0.553, 10.6, 0.27, 1.4], "150 to 200": [7.3, 0.506, 11.3, 0.35, 2.4], "200 to 250": [7.7, 0.481, 11.0, 0.43, 4.5], "250 to 300": [7.7, 0.448, 9.8, 0.46, 5.9], "300 to 350": [7.8, 0.435, 9.1, 0.47, 7.9], "350 to 400": [7.4, 0.413, 7.7, 0.46, 9.4], "400 to 450": [7.0, 0.393, 6.4, 0.43, 8.0], "450 to 500": [6.9, 0.375, 5.6, 0.42, 10.5], "500 to 550": [6.8, 0.346, 4.6, 0.41, 10.5], "550 to 600": [6.2, 0.317, 3.6, 0.38, 9.9], "600 to 650": [5.2, 0.297, 2.5, 0.34, 7.3], "650 to 700": [4.6, 0.284, 1.9, 0.33, 6.3], "700 to 750": [4.4, 0.284, 1.6, 0.29, 4.7], "750 to 800": [3.9, 0.275, 1.2, 0.24, 4.0], "800 to 850": [3.3, 0.248, 0.8, 0.19, 3.1], "850 to 900": [2.2, 0.232, 0.4, 0.09, 2.0], "900 to 950": [1.1, 0.138, 0.1, 0.05, 1.1], "950 to 1000": [0.3, 0.065, 0.0, 0.03, 0.4]}}, "dielectric_response": {"method": "Perturbation theory in r²SCAN+rVV10 by our DFT code, on a shifted 2×2×2 mesh, with the ions' part from the harmonic modes at Γ. One soft mode can dominate that part in a cell, so these are medians over every cell.", "known_error": "These weren't themselves checked against measurements. In 356 oxide cells both constants were a median 2% above those of a method in VASP, whose static constant erred by about 25% against measured oxides. That one was 1.6 to 1.8 times too high for five of nine films with much La or Zr, and only 0.4 to 0.6 of the four highest measured constants, those of Nb₂O₅, SrTa₂O₆, LaLuO₃ and a bismuth borate.", "electronic_dielectric_constant": 3.72, "static_dielectric_constant": 15.2, "mean_born_charges_e": {"Al": 2.97, "Hf": 4.67, "O": -2.18, "Zr": 4.82}}, "run_times": ["r²SCAN+rVV10 relaxation, perturbation theory with a field and Allen–Feldman sums in our DFT code, 6 runs (98 to 103 atoms): 331 to 585 s each on 16 vCPUs (AMD EPYC)."]}